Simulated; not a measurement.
{"formula": "Sr2Au3Ga4Si", "space_group": "P-4m2", "property": "electric field gradients and quadrupole couplings", "method": {"name": "r²SCAN", "program": "dft", "known_error": "These runs use's own PAW data, which differ from the ground state's."}, "notes": ["The gradients are for atoms at rest. Vzz is the tensor's principal value of largest size. A coupling is the size of eQVzz/h, for the isotope's tabulated quadrupole moment Q (Stone, IAEA, INDC(NDS)-0833, 2021). A site's number counts its element's sites in the structure's order.", "Spin–orbit coupling is left out, which can move the gradients at and beside Au. In our tests it moved some heavy elements' by next to nothing, and Bi's in Bi₂Se₃ by over half."], "caution": "Some of these results are doubtful; see the notes after them.", "values": {"sites": {"Sr": {"Vzz_1e21_V_per_m2": 2.66, "asymmetry": 0.66, "isotope": "87Sr", "quadrupole_coupling_size_MHz": 19.6, "highest_NQR_line_MHz": 3.16}, "Au1": {"Vzz_1e21_V_per_m2": -11.4, "asymmetry": 0.0, "Vzz_axis": "along c", "isotope": "197Au", "quadrupole_coupling_size_MHz": 151, "highest_NQR_line_MHz": 75.7}, "Au2": {"Vzz_1e21_V_per_m2": -4.93, "asymmetry": 0.53, "Vzz_axis": "along c (towards a neighbouring Ga)", "isotope": "197Au", "quadrupole_coupling_size_MHz": 65.2, "highest_NQR_line_MHz": 34.1}, "Ga1": {"Vzz_1e21_V_per_m2": -3.81, "asymmetry": 0.0, "isotope": "69Ga", "quadrupole_coupling_size_MHz": 15.8, "highest_NQR_line_MHz": 7.88}, "Ga2": {"Vzz_1e21_V_per_m2": -2.58, "asymmetry": 0.0, "isotope": "69Ga", "quadrupole_coupling_size_MHz": 10.7, "highest_NQR_line_MHz": 5.33}, "Ga3": {"Vzz_1e21_V_per_m2": 2.17, "asymmetry": 0.51, "isotope": "69Ga", "quadrupole_coupling_size_MHz": 8.98, "highest_NQR_line_MHz": 4.68}, "Si": {"Vzz_1e21_V_per_m2": -4.43, "asymmetry": 0.0}}}, "structure": {"cell": {"a": 4.406, "c": 10.812}, "sites": [["Sr", "2g", 0, 0.5, 0.2482], ["Au", "1a", 0, 0, 0], ["Au", "2g", 0, 0.5, 0.6311], ["Ga", "1c", 0.5, 0.5, 0.5], ["Ga", "1d", 0, 0, 0.5], ["Ga", "2g", 0, 0.5, 0.8683], ["Si", "1b", 0.5, 0.5, 0]], "relaxed_in": "r²SCAN", "starting_structure": "a calculated one from the Alexandria database"}, "ground_state": {"method": "r²SCAN", "program": "dft", "energy_above_hull_meV_per_atom": 38, "magnetic_order": "none"}, "notes_on_the_results": {"notes": ["At Au2, a coarser mesh of k-points changes the gradient by 7%.", "By Löwdin's projections in the DFT code, Au1's d orbitals hold 9.59 electrons, and dxy + dx²−y² − (dxz + dyz)/2 − dz² is 0.00, with z along the axis of Vzz; Au2's d orbitals hold 9.55 electrons, and dxy + dx²−y² − (dxz + dyz)/2 − dz² is −0.01, with z along the axis of Vzz. These counts move charge from anions to cations, so they compare only between sites with like neighbours, and to about 0.03 electron. A positive imbalance makes Vzz more positive, but uneven p orbitals, which aren't counted, often outweigh it.", "The gradient at Au1 and Au2 is less sure than the known error says. Those of linear gold(I) were 11 to 38% too small, and those of square-planar gold(III) up to 1.9 mm/s off, most of all where the measured one is near zero.", "At Sr, Ga1, Ga2, Ga3 and Si, a coarser mesh of k-points may change the gradient by up to a quarter, or by 0.04 × 10²¹ V/m² where it is small."]}, "run_times": {"this_property": ["r²SCAN single point with electric field gradients (10 atoms, 1,960 k-points): 64 s on 4 vCPUs (Intel Xeon).", "r²SCAN single point with electric field gradients on a coarser k-mesh as a check (10 atoms, 864 k-points): 59 s on 4 vCPUs (Intel Xeon).", "r²SCAN single point (10 atoms, 432 k-points): 37 s on 4 vCPUs (AMD EPYC).", "Together these used 11 vCPU-minutes."]}}